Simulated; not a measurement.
{"formula": "InAlSb2", "space_group": "I-42d", "property": "point defect", "of": {"defect": "Al on In's site"}, "method": {"name": "HSE06 supercell at one k-point, with the atoms held where r²SCAN+rVV10 left them after a search in PBEsol, and corrected for its size", "program": "VASP 6.6.1, with our DFT code for the band gap and the permittivities, and pydefect 0.10.1 for the correction", "known_error": "This sort of defect wasn't checked systematically, but donors' levels deeper than 0.1 eV were 0.3 eV from measured ones on average, and anion vacancies' 0.5 eV."}, "notes": ["Charges from +2 to −2 were calculated, in a supercell of 48 atoms whose images lie 11.8 Å apart. There, at one mean-value k-point, away from Γ, VASP relaxed twelve defect structures with PBEsol, and then, with r²SCAN+rVV10, the best at each charge that the defect held. A relaxation stops, often at its first step in the second functional, once it is predicted to gain under 4 meV more in the first or 8 meV in the second, and that gain is counted. One that runs out of steps may have up to 50 meV left. The size correction (after Kumagai and Oba) uses a static permittivity of 13.6 to 13.8 by axis.", "An electron that might trap itself beside it wasn't sought. Only the nearest neighbours are listed, so longer bonds may be left out.", "The remaining notes are on the crystal's structure and ground state.", "Without spin–orbit coupling, a narrow gap in r²SCAN+rVV10 of a compound of Sb, Te, Hg or Tl can be too wide as well as too narrow.", "With spin–orbit coupling a gap in r²SCAN+rVV10 is usually too narrow, so it needn't be nearer the real one than the gap without."], "structure": {"cell": {"a": 6.335, "c": 12.634}, "sites": [["In", "4a", 0, 0, 0], ["Al", "4b", 0, 0, 0.5], ["Sb", "8d", 0.271, 0.25, 0.125]], "relaxed_in": "r²SCAN+rVV10", "starting_structure": "a calculated one from the Alexandria database"}, "values": {"host_band_gap_eV": 1.33, "stable_charges": [0], "transition_levels": []}, "ground_state": {"method": "r²SCAN+rVV10", "program": "our DFT code", "energy_above_hull_meV_per_atom": 0, "magnetic_order": "none"}, "notes_on_the_results": {"notes": ["VASP then ran HSE06 on one of the defect's structures and on the perfect cell, with the atoms held. Those are the states that were stable in r²SCAN or might become so, and the hybrid hasn't tested any other charge. The valence-band top is the perfect cell's highest level, moved by r²SCAN's step from its k-point to the true top, and the gap of 1.3 eV is HSE06's by our DFT code. These values leave out spin–orbit coupling, which narrows the ground state's gap by 0.20 eV.", "The defect is neutral at every Fermi level, with no level found in the gap. No positive state was found to be stable in the gap. No negative state was found to be stable in the gap.", "Counting from the valence-band top, the study from r²SCAN+rVV10's energies, in the same gap, has no level in the gap.", "At a charge of 0, it has 4 Sb at 2.69 Å, where In had 4 Sb at 2.82 Å."]}, "run_times": {"this_property": ["Our DFT code, r²SCAN single point, 2 runs (8 atoms): 6 s (36 k-points) and 11 s (147 k-points) on 4 vCPUs (AMD EPYC).", "Our DFT code, r²SCAN single point with band energies, 3 runs (8 atoms): from 6 s (36 k-points, bands at 7 k-points) to 11 s (36 k-points, bands at 39 k-points) on 4 vCPUs (AMD EPYC), summing to 26 s.", "Our DFT code, HSE06 single point with band energies (8 atoms, 75 k-points, bands at 2 k-points): 57 s on 16 vCPUs (AMD EPYC).", "Our DFT code, r²SCAN DFPT Γ-point phonons, permittivity and Born charges with their ground state (8 atoms, 5×5×5 k-mesh, further k-points of its own for the field's response): 41 s on 16 vCPUs (AMD EPYC).", "pydefect, finite-size charge corrections, 11 runs: 2 to 3 s each on 4 vCPUs (AMD EPYC), summing to 25 s.", "Its runs, timed or not, include those on the perfect crystal, and the semilocal search for the defect's structures."]}}